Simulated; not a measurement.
{"formula": "C18H14FNO4", "space_group": "P2_1", "property": "band gap", "method": {"name": "HSE06, without phonons or spin–orbit coupling, but for the values that name the coupling", "program": "dft", "known_error": "In our tests on crystals of molecules or rare-gas atoms, HSE06's gap was 2 to 4.6 eV narrower than our G₀W₀'s and 3.8 narrower than one measured band gap, though 0.3 above one edge of absorption."}, "values": {"band_gap_eV": 4.06, "gap_type": "direct", "valence_top_at": "Γ", "conduction_bottom_at": "Γ", "least_direct_gap_eV": 4.06, "band_gap_with_spin_orbit_eV": 4.06}, "structure": {"cell": {"a": 7.446, "b": 6.864, "c": 13.647, "beta": 95.84}, "sites": [["C", "2a", 0.0192, 0.0099, 0.1843], ["C", "2a", 0.0155, 0.3193, 0.8428], ["C", "2a", 0.0257, 0.6657, 0.2217], ["C", "2a", 0.0954, 0.0424, 0.2811], ["C", "2a", 0.1148, 0.0436, 0.9169], ["C", "2a", 0.1016, 0.6943, 0.3165], ["C", "2a", 0.1123, 0.8747, 0.5227], ["C", "2a", 0.1338, 0.8881, 0.3452], ["C", "2a", 0.2123, 0.8776, 0.6236], ["C", "2a", 0.3417, 0.0504, 0.637], ["C", "2a", 0.3878, 0, 0.4568], ["C", "2a", 0.379, 0.6148, 0.0756], ["C", "2a", 0.3841, 0.4319, 0.1186], ["C", "2a", 0.4373, 0.0685, 0.7394], ["C", "2a", 0.4449, 0.25, 0.7858], ["C", "2a", 0.4749, 0.0263, 0.5601], ["C", "2a", 0.4626, 0.7752, 0.1213], ["C", "2a", 0.476, 0.4101, 0.2119], ["H", "2a", 0.0122, 0.6299, 0.8658], ["H", "2a", 0.0613, 0.96, 0.9752], ["H", "2a", 0.1253, 0.1893, 0.3063], ["H", "2a", 0.1146, 0.8764, 0.6774], ["H", "2a", 0.1335, 0.5748, 0.3671], ["H", "2a", 0.2588, 0.0175, 0.9129], ["H", "2a", 0.2646, 0.1843, 0.6207], ["H", "2a", 0.2886, 0.7406, 0.6315], ["H", "2a", 0.3152, 0.3115, 0.0798], ["H", "2a", 0.3791, 0.3739, 0.7483], ["H", "2a", 0.4417, 0.3966, 0.4226], ["H", "2a", 0.4566, 0.9156, 0.0849], ["H", "2a", 0.4327, 0.6487, 0.441], ["H", "2a", 0.4782, 0.2678, 0.2469], ["O", "2a", 0.017, 0.9928, 0.8244], ["O", "2a", 0.0459, 0.3295, 0.4936], ["O", "2a", 0.0855, 0.2477, 0.9322], ["O", "2a", 0.4668, 0.0406, 0.3857], ["N", "2a", 0.2136, 0.922, 0.4442], ["F", "2a", 0.289, 0.6374, 0.9848]], "relaxed_in": "r²SCAN+rVV10", "starting_structure": "a measured one from the Crystallography Open Database"}, "ground_state": {"method": "r²SCAN+rVV10", "program": "dft", "energy_above_hull_meV_per_atom": 258, "band_gap_eV": 3.1, "magnetic_order": "none"}, "notes_on_the_results": {"notes": ["Spin–orbit coupling doesn't change the gap in r²SCAN on this structure, and so is taken not to change HSE06's.", "The remaining notes are on the crystal's structure and ground state.", "Its volume ends 9% smaller than in the measured structure from which it began. The calculation leaves out thermal and zero-point expansion."]}, "run_times": {"this_property": ["HSE06 single point with band energies (76 atoms, 8 k-points, bands at 4 k-points): 63 s on 16 vCPUs (Intel Xeon).", "r²SCAN single point, 2 runs (76 atoms): 25 s (18 k-points) and 46 s (60 k-points) on 16 vCPUs (Intel Xeon).", "r²SCAN single point with band energies, 2 runs (76 atoms, 18 k-points): 22 s (bands at 5 k-points) and 78 s (bands at 66 k-points) on 16 vCPUs (Intel Xeon).", "r²SCAN+SOC single point with band energies (76 atoms, 18 k-points, with a search for the band edges over many further k-points): 5.1 min on 16 vCPUs (Intel Xeon).", "Together these used 2.4 vCPU-hours.", "Of these, the runs added for a study of the band edges with spin–orbit coupling (methods run: r²SCAN, r²SCAN+SOC) used 2.1 vCPU-hours.", "A calculation may also rest on runs that weren't added for it."]}}